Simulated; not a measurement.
{"formula": "Hg2CdZnS4", "space_group": "I-42m", "property": "point defect", "of": {"defect": "S vacancy"}, "method": {"name": "r²SCAN supercell at one k-point, searched from several starting structures in PBEsol, corrected for its size, and set against HSE06's band edges", "program": "VASP 6.6.1, with our DFT code for the band edges and the permittivity, and pydefect 0.10.1 for the correction", "known_error": "Seven anion vacancies' levels were 0.6 eV from measured ones on average; formation energies were 0.5 eV off for Schottky and Frenkel pairs, nearly all in halides, and a like calculation of neutral oxygen vacancies was 0.8 eV off."}, "notes": ["Charges from +2 to 0 were calculated, in a supercell of 48 atoms whose images lie 10.8 Å apart. There, at one mean-value k-point, away from Γ, VASP relaxed seven defect structures with PBEsol, and then, with r²SCAN, the best at each charge that the defect held. A relaxation stops, often at its first step in the second functional, once it is predicted to gain under 4 meV more in the first or 8 meV in the second, and that gain is counted. One that runs out of steps may have up to 50 meV left. The size correction (after Kumagai and Oba) uses a static permittivity of 12.9 to 16.5 by axis."], "caution": "Some of these results are doubtful; see the notes after them.", "values": {"host_band_gap_eV": 1.37, "stable_charges": [2, 0], "further_charges_may_be_stable": true, "transition_levels": [{"charges": "+2/0", "above_valence_band_eV": 0.84, "below_conduction_band_eV": 0.53}], "formation_energy_with_fermi_level_at_valence_band_top_eV": {"+2": -0.4, "0": 1.27}, "formation_energy_with_fermi_level_in_mid_gap_eV": 0.97, "growth_for_these_energies": {"favours_the_defect": "most", "chemical_potentials_from_elements_at_0_K_eV": {"S": -0.48}, "in_equilibrium_with": ["the phases into which the crystal would decompose, in its place", "elemental Hg", "solid HgS from the Materials Project"]}, "opposite_growth": {"chemical_potentials_from_elements_at_0_K_eV": {"S": 0.0}, "in_equilibrium_with": ["the phases into which the crystal would decompose, in its place", "elemental S"], "adds_to_formation_energy_eV": 0.48}}, "structure": {"cell": {"a": 5.783, "c": 11.514}, "sites": [["Hg", "4d", 0, 0.5, 0.25], ["Cd", "2a", 0, 0, 0], ["Zn", "2b", 0, 0, 0.5], ["S", "8i", 0.2349, 0.2349, 0.3835]], "relaxed_in": "r²SCAN", "starting_structure": "a calculated one from the Alexandria database"}, "ground_state": {"method": "r²SCAN", "program": "our DFT code", "energy_above_hull_meV_per_atom": 24, "magnetic_order": "none"}, "repeats": [{"of": "the study of a defect", "report": ["With r²SCAN, our DFT code recomputed the charge states that are stable or nearly so, on VASP's structures, with its own PAW files and elemental energies. The conditions of growth, the permittivity and HSE06's shift of the band edges weren't recomputed. Our DFT code's orbitals weren't examined, so VASP's runs decide which states count, and which of them move with a band edge. VASP's values are in brackets. Counting from the valence-band top, it has (+2/0) at 0.88 eV (0.84 eV). The defect's formation energy in mid-gap is 0.91 eV (0.97 eV).", "VASP finds no acceptor level, and the states that our DFT code repeated give none."], "run_times": {"this_calculation": ["Our DFT code, r²SCAN single point, 3 runs (1 k-point): from 13 s (48 atoms) to 16 s (47 atoms) on 4 vCPUs (AMD EPYC), summing to 44 s.", "pydefect, finite-size charge corrections: 2 s on 4 vCPUs (AMD EPYC).", "Our DFT code, r²SCAN single point with band energies (8 atoms, 5×5×5 k-mesh, bands at 26 k-points): 11 s on 4 vCPUs (AMD EPYC).", "Together these used 3.8 vCPU-minutes."]}}], "notes_on_the_results": {"notes": ["Aligned by the mean electrostatic potential, HSE06's valence-band top lies 0.37 eV below r²SCAN's, and its conduction-band bottom 0.24 eV above r²SCAN's, whose gap is 0.76 eV with the supercell's settings. These values leave out spin–orbit coupling, which hardly changes the ground state's gap. Unless it is said below, a deep level stays put while those edges move, so its depth changes by that edge's shift.", "The level (+2/0) takes more than one electron at once (negative U), and there the charge +1 lies 0.51 eV higher by a hydrogen-like estimate.", "At a charge of +2, its nearest Zn (at first 2.34 Å away) moves about 0.6 Å outwards, its nearest Cd (at first 2.55 Å away) moves about 0.6 Å outwards, and its 2 nearest Hg (at first 2.56 Å away) move about 0.6 Å outwards. At a charge of 0, its nearest Zn (at first 2.34 Å away) moves about 0.55 Å outwards, its nearest Cd (at first 2.55 Å away) moves about 0.4 Å outwards, and its 2 nearest Hg (at first 2.56 Å away) move about 0.8 Å inwards.", "These energies put the crystal 24 meV per atom above its competing phases of other formulas, which is within the functional's error, so it is taken as level with them, which narrows the chemical potentials' range or fixes them.", "No run was made at a negative charge, since the search stops where PBEsol shows no level of the defect's own for more electrons, so such a state isn't ruled out.", "With the Fermi level less than 0.20 eV above the valence-band top its energy is below zero, so it would form until it had pushed the Fermi level back.", "The remaining notes are on the crystal's structure and ground state.", "Without spin–orbit coupling, a narrow gap in r²SCAN of a compound of Sb, Te, Hg or Tl can be too wide as well as too narrow."]}, "run_times": {"this_property": ["Our DFT code, HSE06 single point (8 atoms, 75 k-points): 32 s on 16 vCPUs (AMD EPYC).", "Our DFT code, r²SCAN single point with band energies (8 atoms, 5×5×5 k-mesh, bands at 4 k-points): 8 s on 4 vCPUs (AMD EPYC).", "Our DFT code, r²SCAN DFPT Γ-point phonons, permittivity and Born charges with their ground state (8 atoms, 200 k-points, further k-points of its own for the field's response): 52 s on 16 vCPUs (AMD EPYC).", "pydefect, finite-size charge corrections, 5 runs: 2 to 3 s each on 4 vCPUs (Intel Xeon), summing to 12 s.", "Its runs, timed or not, include those on the perfect crystal, and any on an element, but not those behind its hull of competing phases."]}}